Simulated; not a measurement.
{"formula": "ZnInSb", "space_group": "Pnma", "property": "band gap", "method": {"name": "HSE06, without phonons or spin–orbit coupling, but for the values that name the coupling", "program": "dft", "known_error": "In our tests HSE06 closed several narrow gaps, of up to 0.3 eV, and an optical one of 0.75 eV. A zero can also be false where the real crystal has a lower symmetry."}, "structure": {"cell": {"a": 8.863, "b": 4.566, "c": 7.258}, "sites": [["Zn", "4c", 0.1599, 0.25, 0.0851], ["In", "4c", 0.4633, 0.25, 0.8468], ["Sb", "4c", 0.3373, 0.25, 0.3826]], "relaxed_in": "r²SCAN+rVV10", "starting_structure": "a calculated one from the Alexandria database"}, "values": {"band_gap_eV": 0.0, "band_gap_with_spin_orbit_eV": 0.0}, "ground_state": {"method": "r²SCAN+rVV10", "program": "dft", "energy_above_hull_meV_per_atom": 134, "band_gap_eV": 0.0, "band_gap_with_spin_orbit_eV": 0.0, "magnetic_order": "none"}, "notes_on_the_results": {"notes": ["The valence and conduction bands overlap, by at least 0.22 eV.", "When HSE06 is made self-consistent with spin–orbit coupling, any gap is still under 0.05 eV."]}, "run_times": {"this_property": ["HSE06 single point with band energies (12 atoms, 72 k-points, bands at 13 k-points): 32 s on 16 vCPUs (AMD EPYC).", "HSE06+SOC single point with band energies (12 atoms, 72 k-points, bands at 3 k-points): 3.5 min on 32 vCPUs (Intel Xeon).", "Together these used 2.0 vCPU-hours."]}}